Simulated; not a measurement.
{"formula": "HfZrNb4", "space_group": "F-43m", "property": "plasma frequency and Fermi velocity", "method": {"name": "r²SCAN", "program": "The DFT code and BoltzTraP2 26.3.1", "known_error": "In our tests on 28 metals, its plasma frequencies missed the measured ones by 13% in the median and were mostly too high, most of all in the magnets Fe and FeSn, at 1.7 and 2.6 times the measured."}, "notes": ["BoltzTraP2 interpolated the bands from 969 irreducible k-points. The sums over the Fermi surface are at 300 K, without spin–orbit coupling. The plasma frequency is Drude's, unscreened. All electrons are taken to have one mean free path λ, which isn't calculated. Correlations that make electrons heavier are left out.", "These are the figures of the magnetic order that is given, and can change much with that order."], "caution": "The crystal's structure or ground state is in some doubt; see the notes after the results.", "structure": {"cell": {"a": 7.827}, "sites": [["Hf", "4a", 0, 0, 0], ["Zr", "4c", 0.25, 0.25, 0.25], ["Nb", "16e", 0.625, 0.625, 0.625]], "relaxed_in": "r²SCAN", "starting_structure": "a calculated one from the Alexandria database"}, "values": {"plasma_frequency_eV": 4.4, "rms_fermi_velocity_1e5_m_per_s": 2.86, "resistivity_times_mean_free_path_1e-16_ohm_m2": 7.97, "spin_polarisation_of_current_percent": -7}, "ground_state": {"method": "r²SCAN", "program": "dft", "energy_above_hull_meV_per_atom": 63, "magnetic_order": "ferromagnetic", "kind_of_order_is_decided_in_this_method": false}, "notes_on_the_results": {"notes": ["The mean plasma frequency is 3.00 eV for the majority spin and 3.22 eV for the minority spin, which add in squares. In these sums the two spins have 0.71 and 1.10 states per eV and atom, with root-mean-square velocities of 3.12 and 2.69 × 10⁵ m/s. With one relaxation time, the current's spin polarisation is 7%, in favour of the minority spin.", "The remaining notes are on the crystal's structure and ground state.", "The magnetic order is undecided, since the lowest states are too close to rank with confidence. DFT often gives a metal weak moments that the real one lacks, so this one's may not be real."]}, "run_times": {"this_property": ["r²SCAN single point with band energies, 2 runs (6 atoms, 9×9×9 k-mesh, spin-polarised): 29 s (bands at 35 k-points) and 29 s (bands at 72 k-points) on 4 vCPUs (AMD EPYC).", "r²SCAN single point with band energies, 7 runs (6 atoms, 9×9×9 k-mesh, spin-polarised): from 16 s (bands at 165 k-points) to 34 s (bands at 969 k-points) on 16 vCPUs (AMD EPYC), summing to 2.6 min.", "BoltzTraP2, band interpolation and Boltzmann transport, 5 runs (6 atoms): from 12 s (13 bands, 35 irreducible k-points) to 39 s (15 bands, 969 irreducible k-points) on 4 vCPUs (AMD EPYC), summing to 95 s.", "Together these used 52 vCPU-minutes."]}}